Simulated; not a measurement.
{"formula": "Ce2Pd9Sb3", "space_group": "Cmcm", "property": "a calculation that gave no result", "of": {"calculation": "the analysis of the shells"}, "method": {"name": "the analysis of the shells, for the crystal as relaxed in r²SCAN", "program": "dft"}, "notes": ["The remaining notes are on the crystal's structure and ground state.", "r²SCAN leaves the 4f electron of trivalent Ce at the Fermi level, which can make an insulator a metal. A partly filled 4f shell has several states in r²SCAN, and a calculation can end in one that is up to 0.1 eV per atom above the lowest.", "r²SCAN can give a metal moments that are too large, or that the real one lacks, and can choose the wrong order."], "caution": "The crystal's structure or ground state is in some doubt; see the notes after the results.", "structure": {"cell": {"a": 13.893, "b": 8.086, "c": 9.356}, "sites": [["Ce", "8g", 0.1548, 0.1729, 0.25], ["Pd", "4c", 0, 0.8526, 0.25], ["Pd", "8f", 0, 0.3326, 0.0291], ["Pd", "8g", 0.0974, 0.5393, 0.25], ["Pd", "16h", 0.1709, 0.1729, 0.5865], ["Sb", "4a", 0, 0, 0], ["Sb", "8e", 0.3222, 0, 0]], "relaxed_in": "r²SCAN", "starting_structure": "a measured one from the Crystallography Open Database"}, "ground_state": {"method": "r²SCAN", "program": "dft", "energy_above_hull_meV_per_atom": 0, "magnetic_order": "ferrimagnetic", "kind_of_order_is_decided_in_this_method": false}, "notes_on_the_results": {"notes": ["The DFT code has no result, since this run didn't finish.", "The remaining notes are on the crystal's structure and ground state.", "The magnetic order is undecided, since the lowest states are too close to rank with confidence. Its opposed Ce moments are equal, as in an antiferromagnet, and it counts as ferrimagnetic only because the cell that was calculated lacks the symmetry that relates their sites in the structure that is given.", "A distortion to a lower symmetry shifts atoms by up to 0.01 Å, which is averaged out in the structure that is given."]}, "run_times": {"this_calculation": ["r²SCAN single point with density of states, with its SCF unconverged, 2 runs (56 atoms, 80 k-points, 360-point k-mesh for the density of states, spin-polarised): 2.8 to 4.9 h each on 32 vCPUs (Intel Xeon).", "r²SCAN single point with density of states, out of memory (56 atoms, 80 k-points, 360-point k-mesh for the density of states, spin-polarised): 3 s on 32 vCPUs (Intel Xeon).", "Together these used 245 vCPU-hours."]}}